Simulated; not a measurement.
{"material": "amorphous Tm₀.₇B₀.₃O₁.₅ on 4H-SiC", "family": "amorphous insulators on GaN and silicon carbide", "design": {"channel": "4H-SiC", "host": "Tm", "guest": "B", "share": 0.3, "nitrogen": 0}, "what": "one periodic stack of amorphous Tm₀.₇B₀.₃O₁.₅ and 4H-SiC(0001), with two interfaces", "formula": "Tm28B12C120H24O72Si120", "method": "Quenched from the melt with the learned potential PET-MAD, and partly relaxed in r²SCAN (our DFT code) with the channel's inner planes held. The barriers use this stack's line-up, HSE06 edges for the channel, and dielectric-dependent PBE0 edges for the vibrating glass. The channel is two mirrored halves, whose backs are capped with hydrogen and face each other across a gap.", "check_against_measurements": {"summary": "Barriers for holes were compared with 18 photoemission values from three groups, mostly of simple oxides on GaN. A change of insulator within one group's values was 0.63 eV off, against 1.03 eV for predicting no change, but among the metal oxides alone it was hardly better than predicting no change. Barriers for electrons failed the same check (1.6 eV off, no better than no change), and oxynitrides, the interface's own dipole and the other properties are unchecked.", "properties": {"barrier for holes": {"bar": "missed, with an error in a change of 0.63 eV, where 0.5 was allowed and predicting no change gives 1.03", "least_change_taken_as_resolved": "0.65 eV"}}, "failed": {"barrier for electrons": "an error in a change of 1.63 eV, against a bar of 0.50 and 1.60 for predicting no change"}}, "known_limit": "Against 12 measured cases on GaN and SiC, ten of this method's conduction edges were within about 0.8 eV, as often high as low. MgO's was about 3 eV too low, and that of an oxide of Al and Ti 1.5 eV too high. So a change in the barrier for electrons between insulators was no better than predicting none. Where our DFT code holds a lanthanide's 4f shell in the core, it uses pslibrary's PAW files with an added f projector. That projector was set by agreement with VASP, so a repeat in VASP isn't wholly independent.", "caveats": ["The learned potential treated Tm as Lu. DFT has Tm with its 4f shell in the core, so the edges leave out any 4f levels.", "By our own rule, a cell is partly crystallised if its cations' strongest Bragg peak is over half a perfect crystal's. Glassy ones have 0.15 to 0.4 of it, and some lie between.", "The hybrid's gaps of these glasses can miss those of real films by about 2 eV either way. Silica's is 9.9 eV against a measured 8.9 (Afanas'ev and Stesmans, 2000), and MgO's barriers on GaN are 2.3 eV for holes and 0.1 for electrons, against a measured 1.2 and 2.8 (Supardan and colleagues, 2019)."], "quench_ps": 13.8, "partly_crystallised": false, "strongest_bragg_peak_of_the_cations": 0.214, "barriers_ev": {"electrons": 0.986, "holes": 2.387}, "r2scan_gap_at_one_k_point_ev": 2.14, "largest_force_left_ev_angstrom": 0.386, "structure_from_learned_potential": {"lattice_angstrom": [[9.228, 5.328, 0.0], [-9.228, 5.328, 0.0], [0.0, 0.0, 44.15]], "sites_fractional": [["Si", 0.0039, 0.4985, 0.6201], ["Si", 0.1635, 0.8317, 0.6211], ["Si", 0.9979, 0.9991, 0.6204], ["Si", 0.1698, 0.3367, 0.6209], ["Si", 0.3349, 0.6707, 0.6238], ["Si", 0.3297, 0.1672, 0.6216], ["Si", 0.5035, 0.5064, 0.6238], ["Si", 0.6673, 0.8353, 0.6236], ["Si", 0.4986, 0.005, 0.6225], ["Si", 0.668, 0.3348, 0.6123], ["Si", 0.8368, 0.6689, 0.6213], ["Si", 0.8345, 0.1678, 0.6208], ["C", 0.168, 0.6673, 0.6069], ["C", 0.3314, 0.0014, 0.6074], ["C", 0.1668, 0.1687, 0.6064], ["C", 0.3376, 0.5042, 0.6079], ["C", 0.5011, 0.8376, 0.6085], ["C", 0.4997, 0.3359, 0.6082], ["C", 0.6684, 0.668, 0.6079], ["C", 0.8312, 0.0005, 0.607], ["C", 0.6676, 0.1675, 0.606], ["C", 0.8362, 0.5017, 0.6064], ["C", 0.9992, 0.8325, 0.6058], ["C", 0.0014, 0.3324, 0.6062], ["Si", 0.1677, 0.667, 0.5641], ["Si", 0.3323, 0.9996, 0.5643], ["Si", 0.1663, 0.1667, 0.5638], ["Si", 0.3346, 0.5016, 0.5646], ["Si", 0.4999, 0.8337, 0.565], ["Si", 0.4989, 0.3339, 0.5634], ["Si", 0.6666, 0.6675, 0.5646], ["Si", 0.8326, 0.9996, 0.5642], ["Si", 0.6667, 0.1658, 0.5628], ["Si", 0.8346, 0.5011, 0.5628], ["Si", 0.9997, 0.8332, 0.5636], ["Si", 0.0008, 0.3329, 0.5636], ["C", 0.1667, 0.5, 0.5495], ["C", 0.3333, 0.8333, 0.5495], ["C", 0.1667, 1.0, 0.5495], ["C", 0.3333, 0.3333, 0.5495], ["C", 0.5, 0.6667, 0.5495], ["C", 0.5, 0.1667, 0.5495], ["C", 0.6667, 0.5, 0.5495], ["C", 0.8333, 0.8333, 0.5495], ["C", 0.6667, 1.0, 0.5495], ["C", 0.8333, 0.3333, 0.5495], ["C", 0.0, 0.6667, 0.5495], ["C", 0.0, 0.1667, 0.5495], ["Si", 0.1667, 0.5, 0.5067], ["Si", 0.3333, 0.8333, 0.5067], ["Si", 0.1667, 1.0, 0.5067], ["Si", 0.3333, 0.3333, 0.5067], ["Si", 0.5, 0.6667, 0.5067], ["Si", 0.5, 0.1667, 0.5067], ["Si", 0.6667, 0.5, 0.5067], ["Si", 0.8333, 0.8333, 0.5067], ["Si", 0.6667, 1.0, 0.5067], ["Si", 0.8333, 0.3333, 0.5067], ["Si", 0.0, 0.6667, 0.5067], ["Si", 0.0, 0.1667, 0.5067], ["C", 0.1667, 0.6667, 0.4924], ["C", 0.3333, 0.0, 0.4924], ["C", 0.1667, 0.1667, 0.4924], ["C", 0.3333, 0.5, 0.4924], ["C", 0.5, 0.8333, 0.4924], ["C", 0.5, 0.3333, 0.4924], ["C", 0.6667, 0.6667, 0.4924], ["C", 0.8333, 0.0, 0.4924], ["C", 0.6667, 0.1667, 0.4924], ["C", 0.8333, 0.5, 0.4924], ["C", 0.0, 0.8333, 0.4924], ["C", 0.0, 0.3333, 0.4924], ["Si", 0.1667, 0.6667, 0.4496], ["Si", 0.3333, 0.0, 0.4496], ["Si", 0.1667, 0.1667, 0.4496], ["Si", 0.3333, 0.5, 0.4496], ["Si", 0.5, 0.8333, 0.4496], ["Si", 0.5, 0.3333, 0.4496], ["Si", 0.6667, 0.6667, 0.4496], ["Si", 0.8333, 0.0, 0.4496], ["Si", 0.6667, 0.1667, 0.4496], ["Si", 0.8333, 0.5, 0.4496], ["Si", 0.0, 0.8333, 0.4496], ["Si", 0.0, 0.3333, 0.4496], ["C", 1.0, 0.5, 0.4355], ["C", 0.1667, 0.8333, 0.4355], ["C", 0.0, 0.0, 0.4355], ["C", 0.1667, 0.3333, 0.4355], ["C", 0.3333, 0.6667, 0.4355], ["C", 0.3333, 0.1667, 0.4355], ["C", 0.5, 0.5, 0.4355], ["C", 0.6667, 0.8333, 0.4355], ["C", 0.5, 1.0, 0.4355], ["C", 0.6667, 0.3333, 0.4355], ["C", 0.8333, 0.6667, 0.4355], ["C", 0.8333, 0.1667, 0.4355], ["Si", 1.0, 0.5, 0.3926], ["Si", 0.1667, 0.8333, 0.3926], ["Si", 0.0, 0.0, 0.3926], ["Si", 0.1667, 0.3333, 0.3926], ["Si", 0.3333, 0.6667, 0.3926], ["Si", 0.3333, 0.1667, 0.3926], ["Si", 0.5, 0.5, 0.3926], ["Si", 0.6667, 0.8333, 0.3926], ["Si", 0.5, 1.0, 0.3926], ["Si", 0.6667, 0.3333, 0.3926], ["Si", 0.8333, 0.6667, 0.3926], ["Si", 0.8333, 0.1667, 0.3926], ["C", 0.1667, 0.6667, 0.3783], ["C", 0.3333, 0.0, 0.3783], ["C", 0.1667, 0.1667, 0.3783], ["C", 0.3333, 0.5, 0.3783], ["C", 0.5, 0.8333, 0.3783], ["C", 0.5, 0.3333, 0.3783], ["C", 0.6667, 0.6667, 0.3783], ["C", 0.8333, 0.0, 0.3783], ["C", 0.6667, 0.1667, 0.3783], ["C", 0.8333, 0.5, 0.3783], ["C", 0.0, 0.8333, 0.3783], ["C", 0.0, 0.3333, 0.3783], ["H", 0.1667, 0.6667, 0.3541], ["H", 0.3333, 0.0, 0.3541], ["H", 0.1667, 0.1667, 0.3541], ["H", 0.3333, 0.5, 0.3541], ["H", 0.5, 0.8333, 0.3541], ["H", 0.5, 0.3333, 0.3541], ["H", 0.6667, 0.6667, 0.3541], ["H", 0.8333, 0.0, 0.3541], ["H", 0.6667, 0.1667, 0.3541], ["H", 0.8333, 0.5, 0.3541], ["H", 0.0, 0.8333, 0.3541], ["H", 0.0, 0.3333, 0.3541], ["Si", 0.9972, 0.5002, 0.0011], ["Si", 0.1694, 0.8355, 1.0], ["Si", 0.0051, 0.0052, 0.9971], ["Si", 0.1686, 0.335, 0.999], ["Si", 0.3301, 0.6642, 0.9981], ["Si", 0.3388, 0.1694, 0.9995], ["Si", 0.4994, 0.5008, 0.9981], ["Si", 0.6646, 0.8353, 0.0004], ["Si", 0.5022, 0.9963, 0.0007], ["Si", 0.6682, 0.336, 0.0043], ["Si", 0.8337, 0.6685, 0.9973], ["Si", 0.8315, 0.1748, 0.0003], ["C", 0.1672, 0.6677, 0.014], ["C", 0.3374, 0.0016, 0.0137], ["C", 0.1698, 0.1679, 0.0133], ["C", 0.3342, 0.5016, 0.0132], ["C", 0.4971, 0.8299, 0.0146], ["C", 0.5007, 0.3366, 0.0146], ["C", 0.6671, 0.669, 0.0126], ["C", 0.8354, 0.0051, 0.0117], ["C", 0.6649, 0.1656, 0.0156], ["C", 0.8332, 0.5045, 0.0152], ["C", 0.0006, 0.8362, 0.0126], ["C", 0.0004, 0.3338, 0.0144], ["Si", 0.1671, 0.6669, 0.0568], ["Si", 0.334, 0.0003, 0.0569], ["Si", 0.167, 0.1666, 0.0564], ["Si", 0.3336, 0.5005, 0.0564], ["Si", 0.4987, 0.8319, 0.0572], ["Si", 0.4994, 0.3341, 0.0573], ["Si", 0.6667, 0.6668, 0.0562], ["Si", 0.8344, 0.0012, 0.0563], ["Si", 0.6663, 0.1659, 0.0579], ["Si", 0.8337, 0.5019, 0.0575], ["Si", 0.9998, 0.8338, 0.0561], ["Si", 0.0002, 0.3331, 0.0571], ["C", 0.1667, 0.5, 0.0712], ["C", 0.3333, 0.8333, 0.0712], ["C", 0.1667, 1.0, 0.0712], ["C", 0.3333, 0.3333, 0.0712], ["C", 0.5, 0.6667, 0.0712], ["C", 0.5, 0.1667, 0.0712], ["C", 0.6667, 0.5, 0.0712], ["C", 0.8333, 0.8333, 0.0712], ["C", 0.6667, 1.0, 0.0712], ["C", 0.8333, 0.3333, 0.0712], ["C", 0.0, 0.6667, 0.0712], ["C", 0.0, 0.1667, 0.0712], ["Si", 0.1667, 0.5, 0.1141], ["Si", 0.3333, 0.8333, 0.1141], ["Si", 0.1667, 1.0, 0.1141], ["Si", 0.3333, 0.3333, 0.1141], ["Si", 0.5, 0.6667, 0.1141], ["Si", 0.5, 0.1667, 0.1141], ["Si", 0.6667, 0.5, 0.1141], ["Si", 0.8333, 0.8333, 0.1141], ["Si", 0.6667, 1.0, 0.1141], ["Si", 0.8333, 0.3333, 0.1141], ["Si", 0.0, 0.6667, 0.1141], ["Si", 0.0, 0.1667, 0.1141], ["C", 0.1667, 0.6667, 0.1283], ["C", 0.3333, 0.0, 0.1283], ["C", 0.1667, 0.1667, 0.1283], ["C", 0.3333, 0.5, 0.1283], ["C", 0.5, 0.8333, 0.1283], ["C", 0.5, 0.3333, 0.1283], ["C", 0.6667, 0.6667, 0.1283], ["C", 0.8333, 0.0, 0.1283], ["C", 0.6667, 0.1667, 0.1283], ["C", 0.8333, 0.5, 0.1283], ["C", 0.0, 0.8333, 0.1283], ["C", 0.0, 0.3333, 0.1283], ["Si", 0.1667, 0.6667, 0.1711], ["Si", 0.3333, 0.0, 0.1711], ["Si", 0.1667, 0.1667, 0.1711], ["Si", 0.3333, 0.5, 0.1711], ["Si", 0.5, 0.8333, 0.1711], ["Si", 0.5, 0.3333, 0.1711], ["Si", 0.6667, 0.6667, 0.1711], ["Si", 0.8333, 0.0, 0.1711], ["Si", 0.6667, 0.1667, 0.1711], ["Si", 0.8333, 0.5, 0.1711], ["Si", 0.0, 0.8333, 0.1711], ["Si", 0.0, 0.3333, 0.1711], ["C", 1.0, 0.5, 0.1852], ["C", 0.1667, 0.8333, 0.1852], ["C", 0.0, 0.0, 0.1852], ["C", 0.1667, 0.3333, 0.1852], ["C", 0.3333, 0.6667, 0.1852], ["C", 0.3333, 0.1667, 0.1852], ["C", 0.5, 0.5, 0.1852], ["C", 0.6667, 0.8333, 0.1852], ["C", 0.5, 1.0, 0.1852], ["C", 0.6667, 0.3333, 0.1852], ["C", 0.8333, 0.6667, 0.1852], ["C", 0.8333, 0.1667, 0.1852], ["Si", 1.0, 0.5, 0.2281], ["Si", 0.1667, 0.8333, 0.2281], ["Si", 0.0, 0.0, 0.2281], ["Si", 0.1667, 0.3333, 0.2281], ["Si", 0.3333, 0.6667, 0.2281], ["Si", 0.3333, 0.1667, 0.2281], ["Si", 0.5, 0.5, 0.2281], ["Si", 0.6667, 0.8333, 0.2281], ["Si", 0.5, 1.0, 0.2281], ["Si", 0.6667, 0.3333, 0.2281], ["Si", 0.8333, 0.6667, 0.2281], ["Si", 0.8333, 0.1667, 0.2281], ["C", 0.1667, 0.6667, 0.2424], ["C", 0.3333, 0.0, 0.2424], ["C", 0.1667, 0.1667, 0.2424], ["C", 0.3333, 0.5, 0.2424], ["C", 0.5, 0.8333, 0.2424], ["C", 0.5, 0.3333, 0.2424], ["C", 0.6667, 0.6667, 0.2424], ["C", 0.8333, 0.0, 0.2424], ["C", 0.6667, 0.1667, 0.2424], ["C", 0.8333, 0.5, 0.2424], ["C", 0.0, 0.8333, 0.2424], ["C", 0.0, 0.3333, 0.2424], ["H", 0.1667, 0.6667, 0.2666], ["H", 0.3333, 0.0, 0.2666], ["H", 0.1667, 0.1667, 0.2666], ["H", 0.3333, 0.5, 0.2666], ["H", 0.5, 0.8333, 0.2666], ["H", 0.5, 0.3333, 0.2666], ["H", 0.6667, 0.6667, 0.2666], ["H", 0.8333, 0.0, 0.2666], ["H", 0.6667, 0.1667, 0.2666], ["H", 0.8333, 0.5, 0.2666], ["H", 0.0, 0.8333, 0.2666], ["H", 0.0, 0.3333, 0.2666], ["B", 0.6937, 0.1102, 0.7859], ["O", 0.844, 0.6553, 0.6583], ["O", 0.2012, 0.9141, 0.7793], ["O", 0.1512, 0.8267, 0.658], ["O", 0.7903, 0.8673, 0.8993], ["B", 0.1755, 0.4941, 0.7394], ["Tm", 0.8321, 0.7087, 0.914], ["O", 0.1815, 0.8432, 0.9629], ["O", 0.5677, 0.5546, 0.9017], ["O", 0.4462, 0.6499, 0.8011], ["O", 0.6659, 0.928, 0.8632], ["O", 0.787, 0.8081, 0.7797], ["Tm", 0.814, 0.2998, 0.8862], ["O", 0.7834, 0.4952, 0.894], ["O", 0.1138, 0.4652, 0.7675], ["Tm", 0.2897, 0.4621, 0.8302], ["Tm", 0.181, 0.6916, 0.7883], ["O", 0.5206, 0.3998, 0.7254], ["O", 0.0134, 0.408, 0.9076], ["O", 0.8498, 0.2282, 0.8458], ["O", 0.5822, 0.8993, 0.9169], ["O", 0.5556, 0.9998, 0.7783], ["Tm", 0.1226, 0.6458, 0.935], ["Tm", 0.6862, 0.9135, 0.7468], ["O", 0.6436, 0.4836, 0.7852], ["Tm", 0.9962, 0.8222, 0.7507], ["O", 0.2044, 0.9555, 0.8452], ["O", 0.3492, 0.8599, 0.8296], ["O", 0.6499, 0.8472, 0.9628], ["O", 0.3343, 0.6741, 0.6603], ["O", 0.1258, 0.5365, 0.7143], ["B", 0.8136, 0.5292, 0.864], ["Tm", 0.3693, 0.9661, 0.7457], ["Tm", 0.661, 0.1303, 0.6934], ["O", 0.9024, 0.9153, 0.7159], ["Tm", 0.9626, 0.3403, 0.8081], ["O", 0.3548, 0.3419, 0.7964], ["Tm", 0.476, 0.5239, 0.7646], ["O", 0.1158, 0.1674, 0.8896], ["O", 0.8277, 0.1757, 0.6577], ["B", 0.7145, 0.2412, 0.9498], ["O", 0.8217, 0.1014, 0.9003], ["B", 0.9026, 0.9334, 0.793], ["O", 0.9181, 0.6678, 0.8558], ["O", 0.0873, 0.2426, 0.823], ["B", 0.7163, 0.946, 0.895], ["O", 0.8307, 0.6673, 0.9605], ["O", 0.1314, 0.5503, 0.8292], ["B", 0.9439, 0.0609, 0.713], ["B", 0.4676, 0.2522, 0.7262], ["B", 0.2614, 0.2185, 0.882], ["O", 0.5254, 0.9863, 0.963], ["Tm", 0.188, 0.1121, 0.8084], ["O", 0.7571, 0.2557, 0.7812], ["Tm", 0.3881, 0.7095, 0.7066], ["O", 0.9288, 0.9239, 0.8232], ["O", 0.5761, 0.7007, 0.7275], ["O", 0.984, 0.4925, 0.9652], ["O", 0.3238, 0.1793, 0.6587], ["O", 0.6706, 0.3232, 0.9669], ["B", 0.5392, 0.5712, 0.8716], ["O", 0.1649, 0.3336, 0.9626], ["Tm", 0.1528, 0.74, 0.8643], ["Tm", 0.18, 0.004, 0.9329], ["Tm", 0.5511, 0.8604, 0.8223], ["O", 0.6694, 0.8253, 0.6603], ["Tm", 0.9958, 0.3245, 0.688], ["O", 0.5579, 0.2002, 0.7329], ["Tm", 0.327, 0.344, 0.6904], ["O", 0.4979, 0.4899, 0.9612], ["O", 0.8366, 0.0971, 0.7185], ["O", 0.3263, 0.1573, 0.7196], ["Tm", 0.7141, 0.6956, 0.6901], ["O", 0.149, 0.8441, 0.7175], ["O", 0.8445, 0.6328, 0.7218], ["O", 0.4169, 0.1137, 0.8183], ["O", 0.1736, 0.3453, 0.6581], ["O", 0.7569, 0.425, 0.8419], ["O", 0.3261, 0.2902, 0.8556], ["O", 0.8089, 0.1942, 0.9619], ["Tm", 0.4299, 0.6626, 0.9168], ["O", 0.9964, 0.9898, 0.6563], ["Tm", 0.8079, 0.656, 0.8129], ["O", 0.0005, 0.4892, 0.6566], ["Tm", 0.1546, 0.0009, 0.6854], ["O", 0.5111, 0.0395, 0.6581], ["O", 0.826, 0.3588, 0.7074], ["Tm", 0.0144, 0.2322, 0.9285], ["O", 0.9523, 0.6349, 0.7815], ["O", 0.533, 0.934, 0.7174], ["O", 0.2699, 0.6998, 0.8981], ["O", 0.5076, 0.5038, 0.6617], ["O", 0.3239, 0.6644, 0.9603], ["B", 0.5902, 0.9195, 0.9482], ["Tm", 0.0066, 0.6386, 0.6899], ["O", 0.3409, 0.1935, 0.9034], ["Tm", 0.5214, 0.3441, 0.9318], ["O", 0.0664, 0.7936, 0.9078], ["Tm", 0.7555, 0.4265, 0.7467], ["O", 0.0125, 0.0248, 0.7742], ["O", 0.0797, 0.169, 0.7059], ["O", 0.2933, 0.4741, 0.7308], ["O", 0.6569, 0.2211, 0.9221], ["O", 0.3178, 0.7476, 0.7508], ["O", 0.3536, 0.1692, 0.9624], ["B", 0.328, 0.9803, 0.8305], ["O", 0.019, 0.0181, 0.9595], ["Tm", 0.9162, 0.0789, 0.8557], ["Tm", 0.5293, 0.3425, 0.8238], ["O", 0.7692, 0.0432, 0.797], ["O", 0.4262, 0.5988, 0.8681], ["O", 0.6093, 0.5615, 0.8465]]}, "structure_after_r2scan": {"lattice_angstrom": [[9.228, 5.328, 0.0], [-9.228, 5.328, 0.0], [0.0, 0.0, 44.15]], "sites_fractional": [["Si", 0.0036, 0.4979, 0.6199], ["Si", 0.1629, 0.8305, 0.6209], ["Si", 0.9978, 0.9985, 0.6207], ["Si", 0.169, 0.336, 0.6209], ["Si", 0.3348, 0.6699, 0.6242], ["Si", 0.3293, 0.1666, 0.6213], ["Si", 0.5026, 0.5049, 0.6236], ["Si", 0.6673, 0.8347, 0.6238], ["Si", 0.498, 0.0043, 0.6223], ["Si", 0.6673, 0.3335, 0.6126], ["Si", 0.8359, 0.6676, 0.6213], ["Si", 0.8335, 0.1681, 0.6203], ["C", 0.1681, 0.6668, 0.607], ["C", 0.3307, 0.0005, 0.6074], ["C", 0.1659, 0.168, 0.6064], ["C", 0.3368, 0.5035, 0.608], ["C", 0.5009, 0.8367, 0.6087], ["C", 0.4993, 0.3352, 0.608], ["C", 0.6679, 0.6674, 0.608], ["C", 0.8314, 0.0002, 0.6072], ["C", 0.6661, 0.1665, 0.6056], ["C", 0.8354, 0.5006, 0.6064], ["C", 0.9987, 0.8321, 0.6059], ["C", 0.0013, 0.3324, 0.606], ["Si", 0.1678, 0.6668, 0.5643], ["Si", 0.332, 0.9993, 0.5643], ["Si", 0.166, 0.1664, 0.564], ["Si", 0.3346, 0.5016, 0.5648], ["Si", 0.4998, 0.8336, 0.5652], ["Si", 0.499, 0.3338, 0.5634], ["Si", 0.6665, 0.6674, 0.5647], ["Si", 0.8328, 0.9996, 0.5643], ["Si", 0.6665, 0.1657, 0.5627], ["Si", 0.8344, 0.5008, 0.5629], ["Si", 0.9995, 0.8332, 0.5638], ["Si", 0.0009, 0.3329, 0.5636], ["C", 0.1667, 0.5, 0.5495], ["C", 0.3333, 0.8333, 0.5495], ["C", 0.1667, 1.0, 0.5495], ["C", 0.3333, 0.3333, 0.5495], ["C", 0.5, 0.6667, 0.5495], ["C", 0.5, 0.1667, 0.5495], ["C", 0.6667, 0.5, 0.5495], ["C", 0.8333, 0.8333, 0.5495], ["C", 0.6667, 1.0, 0.5495], ["C", 0.8333, 0.3333, 0.5495], ["C", 0.0, 0.6667, 0.5495], ["C", 0.0, 0.1667, 0.5495], ["Si", 0.1667, 0.5, 0.5067], ["Si", 0.3333, 0.8333, 0.5067], ["Si", 0.1667, 1.0, 0.5067], ["Si", 0.3333, 0.3333, 0.5067], ["Si", 0.5, 0.6667, 0.5067], ["Si", 0.5, 0.1667, 0.5067], ["Si", 0.6667, 0.5, 0.5067], ["Si", 0.8333, 0.8333, 0.5067], ["Si", 0.6667, 1.0, 0.5067], ["Si", 0.8333, 0.3333, 0.5067], ["Si", 0.0, 0.6667, 0.5067], ["Si", 0.0, 0.1667, 0.5067], ["C", 0.1667, 0.6667, 0.4924], ["C", 0.3333, 0.0, 0.4924], ["C", 0.1667, 0.1667, 0.4924], ["C", 0.3333, 0.5, 0.4924], ["C", 0.5, 0.8333, 0.4924], ["C", 0.5, 0.3333, 0.4924], ["C", 0.6667, 0.6667, 0.4924], ["C", 0.8333, 0.0, 0.4924], ["C", 0.6667, 0.1667, 0.4924], ["C", 0.8333, 0.5, 0.4924], ["C", 0.0, 0.8333, 0.4924], ["C", 0.0, 0.3333, 0.4924], ["Si", 0.1667, 0.6667, 0.4496], ["Si", 0.3333, 0.0, 0.4496], ["Si", 0.1667, 0.1667, 0.4496], ["Si", 0.3333, 0.5, 0.4496], ["Si", 0.5, 0.8333, 0.4496], ["Si", 0.5, 0.3333, 0.4496], ["Si", 0.6667, 0.6667, 0.4496], ["Si", 0.8333, 0.0, 0.4496], ["Si", 0.6667, 0.1667, 0.4496], ["Si", 0.8333, 0.5, 0.4496], ["Si", 0.0, 0.8333, 0.4496], ["Si", 0.0, 0.3333, 0.4496], ["C", 1.0, 0.5, 0.4355], ["C", 0.1667, 0.8333, 0.4355], ["C", 0.0, 0.0, 0.4355], ["C", 0.1667, 0.3333, 0.4355], ["C", 0.3333, 0.6667, 0.4355], ["C", 0.3333, 0.1667, 0.4355], ["C", 0.5, 0.5, 0.4355], ["C", 0.6667, 0.8333, 0.4355], ["C", 0.5, 1.0, 0.4355], ["C", 0.6667, 0.3333, 0.4355], ["C", 0.8333, 0.6667, 0.4355], ["C", 0.8333, 0.1667, 0.4355], ["Si", 1.0, 0.5, 0.3926], ["Si", 0.1667, 0.8333, 0.3926], ["Si", 0.0, 0.0, 0.3926], ["Si", 0.1667, 0.3333, 0.3926], ["Si", 0.3333, 0.6667, 0.3926], ["Si", 0.3333, 0.1667, 0.3926], ["Si", 0.5, 0.5, 0.3926], ["Si", 0.6667, 0.8333, 0.3926], ["Si", 0.5, 1.0, 0.3926], ["Si", 0.6667, 0.3333, 0.3926], ["Si", 0.8333, 0.6667, 0.3926], ["Si", 0.8333, 0.1667, 0.3926], ["C", 0.1667, 0.6667, 0.3783], ["C", 0.3333, 0.0, 0.3783], ["C", 0.1667, 0.1667, 0.3783], ["C", 0.3333, 0.5, 0.3783], ["C", 0.5, 0.8333, 0.3783], ["C", 0.5, 0.3333, 0.3783], ["C", 0.6667, 0.6667, 0.3783], ["C", 0.8333, 0.0, 0.3783], ["C", 0.6667, 0.1667, 0.3783], ["C", 0.8333, 0.5, 0.3783], ["C", 0.0, 0.8333, 0.3783], ["C", 0.0, 0.3333, 0.3783], ["H", 0.1667, 0.6667, 0.3541], ["H", 0.3333, 0.0, 0.3541], ["H", 0.1667, 0.1667, 0.3541], ["H", 0.3333, 0.5, 0.3541], ["H", 0.5, 0.8333, 0.3541], ["H", 0.5, 0.3333, 0.3541], ["H", 0.6667, 0.6667, 0.3541], ["H", 0.8333, 0.0, 0.3541], ["H", 0.6667, 0.1667, 0.3541], ["H", 0.8333, 0.5, 0.3541], ["H", 0.0, 0.8333, 0.3541], ["H", 0.0, 0.3333, 0.3541], ["Si", 0.9963, 0.4963, 0.9999], ["Si", 0.1688, 0.8345, 0.0008], ["Si", 0.0029, 0.0014, 0.9976], ["Si", 0.166, 0.3319, 0.9981], ["Si", 0.3316, 0.6627, 0.9993], ["Si", 0.3352, 0.1652, 0.9999], ["Si", 0.4977, 0.4989, 0.9974], ["Si", 0.6641, 0.8329, 0.0006], ["Si", 0.5008, 0.993, 0.0006], ["Si", 0.6679, 0.3328, 0.004], ["Si", 0.8332, 0.6651, 0.9977], ["Si", 0.8302, 0.1711, 0.0006], ["C", 0.1658, 0.665, 0.0137], ["C", 0.337, 0.9997, 0.0141], ["C", 0.1678, 0.1659, 0.0133], ["C", 0.3325, 0.4978, 0.0132], ["C", 0.4975, 0.8285, 0.0151], ["C", 0.5001, 0.3344, 0.0138], ["C", 0.6662, 0.6661, 0.0124], ["C", 0.8342, 0.0024, 0.012], ["C", 0.6636, 0.1629, 0.0155], ["C", 0.8332, 0.501, 0.0149], ["C", 0.9994, 0.8336, 0.013], ["C", 0.9994, 0.3316, 0.0141], ["Si", 0.1665, 0.6661, 0.0567], ["Si", 0.3343, 0.0, 0.057], ["Si", 0.1667, 0.1664, 0.0563], ["Si", 0.3332, 0.4995, 0.0563], ["Si", 0.4988, 0.8318, 0.0573], ["Si", 0.4994, 0.334, 0.0569], ["Si", 0.6662, 0.666, 0.0561], ["Si", 0.8342, 0.0009, 0.0563], ["Si", 0.666, 0.1653, 0.0578], ["Si", 0.8339, 0.5012, 0.0572], ["Si", 0.9995, 0.8334, 0.0563], ["Si", 0.0, 0.3328, 0.0568], ["C", 0.1667, 0.5, 0.0712], ["C", 0.3333, 0.8333, 0.0712], ["C", 0.1667, 1.0, 0.0712], ["C", 0.3333, 0.3333, 0.0712], ["C", 0.5, 0.6667, 0.0712], ["C", 0.5, 0.1667, 0.0712], ["C", 0.6667, 0.5, 0.0712], ["C", 0.8333, 0.8333, 0.0712], ["C", 0.6667, 1.0, 0.0712], ["C", 0.8333, 0.3333, 0.0712], ["C", 0.0, 0.6667, 0.0712], ["C", 0.0, 0.1667, 0.0712], ["Si", 0.1667, 0.5, 0.1141], ["Si", 0.3333, 0.8333, 0.1141], ["Si", 0.1667, 1.0, 0.1141], ["Si", 0.3333, 0.3333, 0.1141], ["Si", 0.5, 0.6667, 0.1141], ["Si", 0.5, 0.1667, 0.1141], ["Si", 0.6667, 0.5, 0.1141], ["Si", 0.8333, 0.8333, 0.1141], ["Si", 0.6667, 1.0, 0.1141], ["Si", 0.8333, 0.3333, 0.1141], ["Si", 0.0, 0.6667, 0.1141], ["Si", 0.0, 0.1667, 0.1141], ["C", 0.1667, 0.6667, 0.1283], ["C", 0.3333, 0.0, 0.1283], ["C", 0.1667, 0.1667, 0.1283], ["C", 0.3333, 0.5, 0.1283], ["C", 0.5, 0.8333, 0.1283], ["C", 0.5, 0.3333, 0.1283], ["C", 0.6667, 0.6667, 0.1283], ["C", 0.8333, 0.0, 0.1283], ["C", 0.6667, 0.1667, 0.1283], ["C", 0.8333, 0.5, 0.1283], ["C", 0.0, 0.8333, 0.1283], ["C", 0.0, 0.3333, 0.1283], ["Si", 0.1667, 0.6667, 0.1711], ["Si", 0.3333, 0.0, 0.1711], ["Si", 0.1667, 0.1667, 0.1711], ["Si", 0.3333, 0.5, 0.1711], ["Si", 0.5, 0.8333, 0.1711], ["Si", 0.5, 0.3333, 0.1711], ["Si", 0.6667, 0.6667, 0.1711], ["Si", 0.8333, 0.0, 0.1711], ["Si", 0.6667, 0.1667, 0.1711], ["Si", 0.8333, 0.5, 0.1711], ["Si", 0.0, 0.8333, 0.1711], ["Si", 0.0, 0.3333, 0.1711], ["C", 1.0, 0.5, 0.1852], ["C", 0.1667, 0.8333, 0.1852], ["C", 0.0, 0.0, 0.1852], ["C", 0.1667, 0.3333, 0.1852], ["C", 0.3333, 0.6667, 0.1852], ["C", 0.3333, 0.1667, 0.1852], ["C", 0.5, 0.5, 0.1852], ["C", 0.6667, 0.8333, 0.1852], ["C", 0.5, 1.0, 0.1852], ["C", 0.6667, 0.3333, 0.1852], ["C", 0.8333, 0.6667, 0.1852], ["C", 0.8333, 0.1667, 0.1852], ["Si", 1.0, 0.5, 0.2281], ["Si", 0.1667, 0.8333, 0.2281], ["Si", 0.0, 0.0, 0.2281], ["Si", 0.1667, 0.3333, 0.2281], ["Si", 0.3333, 0.6667, 0.2281], ["Si", 0.3333, 0.1667, 0.2281], ["Si", 0.5, 0.5, 0.2281], ["Si", 0.6667, 0.8333, 0.2281], ["Si", 0.5, 1.0, 0.2281], ["Si", 0.6667, 0.3333, 0.2281], ["Si", 0.8333, 0.6667, 0.2281], ["Si", 0.8333, 0.1667, 0.2281], ["C", 0.1667, 0.6667, 0.2424], ["C", 0.3333, 0.0, 0.2424], ["C", 0.1667, 0.1667, 0.2424], ["C", 0.3333, 0.5, 0.2424], ["C", 0.5, 0.8333, 0.2424], ["C", 0.5, 0.3333, 0.2424], ["C", 0.6667, 0.6667, 0.2424], ["C", 0.8333, 0.0, 0.2424], ["C", 0.6667, 0.1667, 0.2424], ["C", 0.8333, 0.5, 0.2424], ["C", 0.0, 0.8333, 0.2424], ["C", 0.0, 0.3333, 0.2424], ["H", 0.1667, 0.6667, 0.2666], ["H", 0.3333, 0.0, 0.2666], ["H", 0.1667, 0.1667, 0.2666], ["H", 0.3333, 0.5, 0.2666], ["H", 0.5, 0.8333, 0.2666], ["H", 0.5, 0.3333, 0.2666], ["H", 0.6667, 0.6667, 0.2666], ["H", 0.8333, 0.0, 0.2666], ["H", 0.6667, 0.1667, 0.2666], ["H", 0.8333, 0.5, 0.2666], ["H", 0.0, 0.8333, 0.2666], ["H", 0.0, 0.3333, 0.2666], ["B", 0.6913, 0.1297, 0.7823], ["O", 0.8418, 0.6531, 0.6583], ["O", 0.199, 0.9043, 0.7802], ["O", 0.1503, 0.824, 0.6579], ["O", 0.7599, 0.8174, 0.9019], ["B", 0.1677, 0.4876, 0.7396], ["Tm", 0.8337, 0.6791, 0.9139], ["O", 0.1828, 0.8446, 0.964], ["O", 0.5894, 0.5105, 0.9017], ["O", 0.4239, 0.6202, 0.8047], ["O", 0.6459, 0.8786, 0.8635], ["O", 0.7426, 0.8217, 0.7885], ["Tm", 0.7932, 0.2561, 0.8825], ["O", 0.8397, 0.4859, 0.8934], ["O", 0.1006, 0.4567, 0.7671], ["Tm", 0.2788, 0.431, 0.8337], ["Tm", 0.1711, 0.6741, 0.7901], ["O", 0.5209, 0.3977, 0.7253], ["O", 0.0018, 0.3278, 0.896], ["O", 0.807, 0.16, 0.8409], ["O", 0.5598, 0.8685, 0.9173], ["O", 0.5677, 0.9911, 0.7817], ["Tm", 0.1419, 0.6566, 0.9382], ["Tm", 0.7023, 0.926, 0.7459], ["O", 0.6433, 0.4926, 0.7841], ["Tm", 0.0016, 0.819, 0.7511], ["O", 0.1966, 0.9264, 0.846], ["O", 0.3401, 0.8321, 0.8294], ["O", 0.6471, 0.8418, 0.9632], ["O", 0.3356, 0.6722, 0.6609], ["O", 0.124, 0.5355, 0.7144], ["B", 0.8398, 0.5101, 0.8632], ["Tm", 0.372, 0.9612, 0.7485], ["Tm", 0.6596, 0.1306, 0.6931], ["O", 0.9016, 0.9162, 0.7177], ["Tm", 0.9436, 0.3143, 0.8086], ["O", 0.3546, 0.3191, 0.797], ["Tm", 0.4637, 0.5151, 0.7665], ["O", 0.1073, 0.114, 0.8939], ["O", 0.8248, 0.1806, 0.6568], ["B", 0.715, 0.2348, 0.9496], ["O", 0.7988, 0.0562, 0.9005], ["B", 0.8862, 0.9204, 0.7973], ["O", 0.9243, 0.6501, 0.8528], ["O", 0.0747, 0.2225, 0.8243], ["B", 0.694, 0.9021, 0.8952], ["O", 0.8328, 0.6597, 0.961], ["O", 0.1215, 0.5273, 0.8303], ["B", 0.9459, 0.0601, 0.711], ["B", 0.4682, 0.2498, 0.7264], ["B", 0.2514, 0.178, 0.8825], ["O", 0.5206, 0.9785, 0.9627], ["Tm", 0.1878, 0.0948, 0.8112], ["O", 0.7007, 0.2621, 0.7879], ["Tm", 0.3878, 0.709, 0.708], ["O", 0.9196, 0.9058, 0.8268], ["O", 0.5735, 0.6977, 0.7285], ["O", 0.9878, 0.4883, 0.9636], ["O", 0.3233, 0.1789, 0.6585], ["O", 0.6712, 0.3175, 0.9665], ["B", 0.5366, 0.5191, 0.8734], ["O", 0.1566, 0.3271, 0.9616], ["Tm", 0.1529, 0.7095, 0.8657], ["Tm", 0.1734, 0.9953, 0.9322], ["Tm", 0.5458, 0.8384, 0.8213], ["O", 0.6699, 0.8233, 0.6605], ["Tm", 0.9936, 0.3217, 0.6878], ["O", 0.5576, 0.1978, 0.7342], ["Tm", 0.3248, 0.3408, 0.6905], ["O", 0.4913, 0.4886, 0.96], ["O", 0.8389, 0.098, 0.7126], ["O", 0.3277, 0.155, 0.7193], ["Tm", 0.7038, 0.6853, 0.6899], ["O", 0.1546, 0.8421, 0.718], ["O", 0.8458, 0.6355, 0.7215], ["O", 0.4099, 0.0875, 0.8194], ["O", 0.1723, 0.3435, 0.6581], ["O", 0.7669, 0.3975, 0.8431], ["O", 0.2941, 0.2374, 0.8546], ["O", 0.8081, 0.1875, 0.9617], ["Tm", 0.4319, 0.6279, 0.9203], ["O", 0.9988, 0.9894, 0.6568], ["Tm", 0.796, 0.6525, 0.8155], ["O", 0.0008, 0.4881, 0.6565], ["Tm", 0.1595, 0.9989, 0.6853], ["O", 0.5092, 0.0386, 0.6581], ["O", 0.8232, 0.3595, 0.7076], ["Tm", 0.994, 0.1927, 0.9301], ["O", 0.9409, 0.6322, 0.7819], ["O", 0.5347, 0.9352, 0.7188], ["O", 0.2623, 0.657, 0.8999], ["O", 0.507, 0.5015, 0.6616], ["O", 0.3312, 0.6642, 0.9617], ["B", 0.5769, 0.902, 0.9481], ["Tm", 0.0056, 0.6367, 0.6894], ["O", 0.3469, 0.172, 0.9028], ["Tm", 0.5124, 0.3218, 0.9335], ["O", 0.0752, 0.7822, 0.908], ["Tm", 0.754, 0.4331, 0.7469], ["O", 0.9945, 0.9942, 0.7773], ["O", 0.085, 0.1665, 0.7055], ["O", 0.2858, 0.467, 0.7316], ["O", 0.6568, 0.2128, 0.9219], ["O", 0.3182, 0.742, 0.7532], ["O", 0.3433, 0.1607, 0.9628], ["B", 0.3198, 0.9539, 0.8312], ["O", 0.0133, 0.0107, 0.96], ["Tm", 0.9189, 0.0622, 0.8592], ["Tm", 0.5494, 0.3166, 0.8177], ["O", 0.8171, 0.1312, 0.7757], ["O", 0.413, 0.5295, 0.8745], ["O", 0.5984, 0.5178, 0.8461]]}, "definitions": "The barrier for holes is the channel's valence edge less the insulator's, and that for electrons is the insulator's conduction edge less the channel's. By our own rule, the glass's valence edge passes over one filled level for every 20 anions, which in oxides usually puts it 0.2 to 0.7 eV under the highest, and with nitrogen can put it further. Its conduction edge passes over up to as many empty levels that are spread over fewer than ten atoms.", "run_times": ["r²SCAN and HSE06 on the channel's crystal in our DFT code (8 atoms): 8 s on 16 vCPUs (Intel Xeon).", "melt, quench and vibrations of the glass with PET-MAD, 6 runs (100 atoms): 1,548 to 2,704 s each on 4 vCPUs (AMD EPYC).", "r²SCAN relaxation of the glass in our DFT code, 6 runs (100 atoms): 203 to 672 s each on 16 vCPUs (Intel Xeon).", "levels of the glass in our DFT code, once with HSE06 and twice with dielectric-dependent PBE0, 6 runs (100 atoms): 227 to 476 s each on 16 vCPUs (Intel Xeon).", "melt and quench of the insulator on the channel with PET-MAD, 10 runs (280 atoms): 1,419 to 1,628 s each on 16 vCPUs (AMD EPYC).", "r²SCAN relaxation of the stack in our DFT code, 10 runs (376 atoms): 311 to 548 s each on 16 vCPUs (Intel Xeon)."]}